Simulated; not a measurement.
{"formula": "Sr2Al6O11", "space_group": "Pnnm", "property": "point defect", "of": {"defect": "Al vacancy", "site": ["Al", "8h", 0.1191, 0.286, 0.2054]}, "method": {"name": "r²SCAN supercell at one k-point, searched from several starting structures in PBEsol, corrected for its size, and set against HSE06's band edges", "program": "VASP 6.6.1, with our DFT code for the band edges and the permittivity, and pydefect 0.10.1 for the correction"}, "notes": ["Only the nearest neighbours are listed, so longer bonds may be left out. An element's sites are numbered in the order in which the structure lists them.", "The remaining notes are on the crystal's structure and ground state.", "The gap in r²SCAN is typically 20 to 30% too narrow, by our tests."], "caution": "Some of these results are doubtful; see the notes after them.", "values": {"stable_charges": null, "transition_levels": null, "formation_energy_with_fermi_level_at_valence_band_top_eV": null, "formation_energy_with_fermi_level_in_mid_gap_eV": null}, "structure": {"cell": {"a": 4.883, "b": 21.936, "c": 8.404}, "sites": [["Sr", "4g", 0.0392, 0.1545, 0], ["Sr", "4g", 0.3818, 0.6386, 0], ["Al", "2a", 0, 0, 0], ["Al", "2c", 0, 0.5, 0], ["Al", "4e", 0, 0, 0.3331], ["Al", "8h", 0.0085, 0.4256, 0.321], ["Al", "8h", 0.1191, 0.286, 0.2054], ["O", "4g", 0.062, 0.2966, 0], ["O", "4g", 0.3294, 0.4551, 0], ["O", "4g", 0.3267, 0.0558, 0], ["O", "8h", 0.0033, 0.6537, 0.3187], ["O", "8h", 0.0246, 0.7843, 0.2629], ["O", "8h", 0.1504, 0.9513, 0.163], ["O", "8h", 0.1773, 0.5482, 0.1583]], "relaxed_in": "r²SCAN", "starting_structure": "a measured one from the Crystallography Open Database"}, "ground_state": {"method": "r²SCAN", "program": "our DFT code", "energy_above_hull_meV_per_atom": 0, "magnetic_order": "none"}, "notes_on_the_results": {"notes": ["Charges from +3 to −3 were calculated, in a supercell of 152 atoms whose images lie 9.7 Å apart. There, at one mean-value k-point, away from Γ, VASP relaxed 132 defect structures with PBEsol, and then, with r²SCAN, the best at each charge that the defect held. A relaxation stops, often at its first step in the second functional, once it is predicted to gain under 4 meV more in the first or 8 meV in the second, and that gain is counted. One that runs out of steps may have up to 50 meV left. The size correction (after Kumagai and Oba) uses a static permittivity of 9.9 to 11.2 by axis. Each of three sites of Al had its own search through the charges. The numbers here are for the site Al5, on which the defect costs least in PBEsol at a charge of −3. Of the five sites that Al has, only three were calculated.", "The band edges are HSE06's, by our DFT code, 5.9 eV apart. Aligned by the mean electrostatic potential, HSE06's valence-band top lies 0.83 eV below r²SCAN's, and its conduction-band bottom 0.16 eV above r²SCAN's, whose gap is 4.95 eV with the supercell's settings. Unless it is said below, a deep level stays put while those edges move, so its depth changes by that edge's shift.", "The defect's levels aren't settled, since at a charge of +3 and +1 a run didn't finish or didn't settle.", "The study goes on without counting those runs of the defect, so none of the numbers below is settled. As the Fermi level rises through the gap, the defect's charge goes from +3 to +2, then +1, then 0, then −1, then −2, then −3. (+3/+2) lies 0.45 eV above the valence-band top and 5.48 eV below the conduction-band bottom. (+2/+1) lies 0.95 eV above the valence-band top and 4.99 eV below the conduction-band bottom. (+1/0) lies 1.45 eV above the valence-band top and 4.48 eV below the conduction-band bottom. (0/−1) lies 1.93 eV above the valence-band top and 4.01 eV below the conduction-band bottom. (−1/−2) lies 2.04 eV above the valence-band top and 3.89 eV below the conduction-band bottom. (−2/−3) lies 2.25 eV above the valence-band top and 3.68 eV below the conduction-band bottom.", "At a charge of −3, its 4 nearest O (at first 1.74 to 1.76 Å away) move by 0.2 to 0.5 Å outwards. At a charge of −2, with one unpaired electron and 81% of the atoms' spin on two O, its 4 nearest O (at first 1.74 to 1.76 Å away) move by 0.1 to 0.4 Å outwards. At a charge of −1, one O atom nearby moves 1.7 Å, and then has 1 O at 1.50 Å. At a charge of 0, with one unpaired electron and 88% of the atoms' spin on two O, one O atom nearby moves 2.4 Å, into the empty site, and then has 1 O at 1.36 Å. At a charge of +1, one O atom nearby moves 2.6 Å, into the empty site, and then has 2 O at 1.44 to 1.53 Å.", "Formation energy, not settled: 3.07 eV with the Fermi level in mid-gap (2.90 eV at the valence-band top and −5.83 eV at the conduction-band bottom), under the conditions of growth that favour the defect most, with a chemical potential, counted from the element at 0 K, of −6.74 eV for Al, in equilibrium with O₂ gas at 1000 K and 1 bar and solid SrAl₂O₄ from the Materials Project. Under the conditions that favour it least, it costs 6.71 eV more. Where the energy is below zero, the defect would form until it had moved the Fermi level.", "At a charge of −2 the defect can capture an electron from the conduction-band bottom, which frees 3.68 eV. Its luminescence isn't settled, since its levels aren't, so these numbers are only for information. The atoms then move, by 4.1 amu^½ Å in mass-weighted distance, and give 1.31 eV to phonons, so the emission peaks at 2.37 eV. Of that relaxation, 0.29 eV is the correction for the cell's size, mostly for the ions' polarisation beyond it. The motion and its forces are only those within the cell. By the forces that set off that motion, the phonons' mean energy is 68 meV, and so the Huang–Rhys factor is 19. That makes the band 0.70 eV wide at half its height in the cold, and 0.76 eV at 300 K. The two states' parabolas cross 1.1 eV up, which is the classical barrier to capture without light. Any error in HSE06's gap passes into these energies.", "At a charge of +3, +1 and −1 at least one starting structure didn't settle, or rearranged the whole cell, and is left out. At a charge of −1 or above, the vacancy's holes can bond the anions around it in many ways. So further starting structures brought those anions together, or moved one towards the empty site. The most promising new structures, if any, were also relaxed in r²SCAN, and count where it finds them clearly lower. A still lower one isn't ruled out.", "The levels on the other sites are only for information, and are from r²SCAN's energies, counted from HSE06's valence-band top. On Al1 it costs 0.14 eV less in mid-gap, and has (+1/−2) unsettled at 1.02 eV; (−2/−3) at 2.79 eV. On Al2 it costs 2.00 eV more in mid-gap, and has (+1/0) at 1.11 eV; (0/−1) at 1.45 eV; (−1/−2) at 2.59 eV, though that isn't settled. On Al2 the levels aren't settled, since at a charge of +3, +2, +1, 0 and −3 a run didn't finish or didn't settle. So a lower state on another site may have been missed."], "on_the_method": {"known_error": "This sort of defect wasn't checked systematically, but donors' levels deeper than 0.1 eV were 0.4 eV from measured ones on average, and anion vacancies' 0.6 eV; formation energies were 0.5 eV off for Schottky and Frenkel pairs, nearly all in halides, and a like calculation of neutral oxygen vacancies was 0.8 eV off."}}, "run_times": {"this_property": ["Our DFT code, r²SCAN single point (76 atoms, 12 k-points): 35 s on 4 vCPUs (Intel Xeon 6975P-C).", "Our DFT code, HSE06 single point with band energies (76 atoms, 8 k-points, bands at 4 k-points): 5.3 min on 32 vCPUs (AMD EPYC).", "Our DFT code, r²SCAN single point with band energies (76 atoms, 24 k-points, bands at 4 k-points): 20 s on 16 vCPUs (AMD EPYC).", "Our DFT code, r²SCAN DFPT Γ-point phonons, permittivity and Born charges with their ground state (76 atoms, 12 k-points, further k-points of its own for the field's response): 8.7 min on 16 vCPUs (AMD EPYC).", "pydefect, finite-size charge corrections, 137 runs: 2 to 5 s each on 4 vCPUs, summing to 6.8 min.", "Its runs, timed or not, include those on the perfect crystal, and any on an element, but not those behind its hull of competing phases."]}}